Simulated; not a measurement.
{"formula": "Ta2VIr", "space_group": "Fm-3m", "property": "Bader charges", "method": {"name": "r²SCAN, with Bader's analysis of the density", "program": "our DFT code", "known_error": "In our tests on over 100 crystals, our DFT code's and VASP's mean charges of an element differed by 0.01 e in the median, and by about 0.3 e at most, in perchlorates, where our DFT code's match a calculation with all the electrons."}, "notes": ["A Bader charge is not an oxidation state: in a salt it's usually smaller, and in an alloy it also counts how the atoms share the space.", "Our own script averages the atoms' charges, and gives any maximum of the density on a bond between two like atoms of a non-metal or metalloid to those atoms.", "Electrons between the atoms, as in an electride, count as an atom's unless the density has a maximum there.", "The values leave out spin–orbit coupling."], "structure": {"cell": {"a": 6.307}, "sites": [["Ta", "8c", 0.25, 0.25, 0.25], ["V", "4a", 0, 0, 0], ["Ir", "4b", 0.5, 0.5, 0.5]], "relaxed_in": "r²SCAN", "starting_structure": "a calculated one from the Materials Project"}, "values": {"mean_charges_e": {"Ta": 0.91, "V": 0.36, "Ir": -2.19}, "mean_basin_volumes_Å3": {"Ta": 14.4, "V": 11.8, "Ir": 22.0}}, "ground_state": {"method": "r²SCAN", "program": "our DFT code", "energy_above_hull_meV_per_atom": 114, "magnetic_order": "none"}, "notes_on_the_results": {"notes": ["The remaining notes are on the crystal's structure and ground state.", "Spin–orbit coupling takes the ground state's density of states at the Fermi level from 0.28 to 0.17 per eV per atom."]}, "run_times": {"this_property": ["Our DFT code, r²SCAN single point with Bader charges (4 atoms, 15×15×15 k-mesh): 17 s on 4 vCPUs (AMD EPYC)."]}}